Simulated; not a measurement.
{"film": "amorphous In–Zn oxide (In:Zn = 1:1)", "defect": "one N in place of an O", "series": "N atoms in place of O in amorphous In–Zn oxide (In:Zn = 1:1), from site to site", "method": "Plane-wave PAW DFT in our DFT code, at the one k-point (¼, ¼, ¼) and at the film's own fixed lattice. r²SCAN found the structures, with the middle of a smooth cutoff at 330 eV in the searches and then at 540 eV. HSE06, DD-PBE0 and HISS are single points at those structures, at 510 eV. DD-PBE0 has 1/ε∞ = 0.248 of exact exchange, by the film's calculated ε∞, and HISS is a double range-separated hybrid. An even number of electrons was relaxed without spin, and then tested for a lower magnetic state in r²SCAN, but not in the hybrids. \"HSE06, relaxed\" is no single point, but has each structure converged again in HSE06. At each charge DFT relaxed starting structures about the site. Where a first round of those gave a form of the wanted sort, with an even number of electrons, a learned potential proposed more. The lowest form of that sort was taken, which needn't be the lowest in the cell. Where hops were searched, it then settled, step by step, into any lower minimum that it reaches with its charge kept, either over less than 0.2 eV or, if that minimum is no hop away, by a way no higher than its lowest hop. The film wasn't annealed about it. At −1 it's the ion N³⁻ at the chosen O's site, or within 2.5 Å of it. At 0 that N has one hole, and at +1 it's bonded to a neighbouring O, wherever the two then lie. A lone N with two holes, or one that is bonded to several O, wasn't searched. A single hole counts as trapped if two atoms have at least 0.45 of its spin in r²SCAN, by Hirshfeld's moments. r²SCAN tends to spread a hole, and to distort the film too little about it. It may find none where a hybrid would, and the hybrids' single points may bind one too weakly. That, or a missed form, would make the correlation energy U too low. A formation energy has the Fermi level at the same method's conduction edge, counts N from ½N₂ and O from ½O₂ at rest, and has Kumagai and Oba's correction for a charge's images. A level (q/q′) is the Fermi level at which those charges' lowest forms tie. Unless they say otherwise, levels are counted from the same method's conduction edge in the perfect cell, with its atoms at rest, so a positive one is in the band. The valence edge is that cell's highest filled level, and a level under it means that the holes would rather be in the band. Two charges' forms may lie at different places, and what is calculated from both then includes the energy of that move. The edges are from a 2×2×2 mesh through Γ. Electrons that spread over more than a quarter of the atoms are the band's, and give no value. Atoms' charges and spins, lengths and harmonic wavenumbers are r²SCAN's, the last with all but the defect's own atoms held. A free energy adds the ideal gases, those atoms' modes and an O₂'s spin states, less the chosen O's three modes for each O of the film that those atoms include or replace, and no other change in the film's vibrations or edges. To see whether the glass itself had relaxed, each of r²SCAN's forms was undone and relaxed, which can miss a gain. A form one hop away wasn't, and may include one. It's the end of a hop that was recorded, and others may end lower. In, Ga and Zn count as bonded to O, F or N within 2.65, 2.35 and 2.5 Å, and to Cl within 0.35 more. Two anions are bonded within 2.1 Å, or 2.3 with Cl. A metal's count of O leaves out an added O₂. Its bond to O is broken or made if it passes that length by 0.15 Å on both sides. Coordinates are in Å from the middle of the defect's anions, or from the O that has most of a lone hole, as are a form's distances to the chosen site and to other forms. The film's change leaves out any atom that is added or taken out, with its bonds.", "film's_making": "The film is modelled by 7 cubic, periodic and stoichiometric cells of 162 atoms, with no surface and no hydrogen of their own. A learned potential cooled each from a melt, at 10 K/ps from 1,900 to 700 K, at no pressure. 5 more of this film's cells were dropped for beginning to crystallise. r²SCAN relaxed the cells to zero pressure, though a cube keeps a shear stress of about 1 GPa, and aged them: it put a vacancy (neutral, and +2) or a proton at each O, or a hydride beside each metal atom, relaxed, undid that and relaxed again, and kept any form that was over 0.04 eV lower with no O–O or metal–metal bond. A wider search can still find lower ones. A sputtered or ALD film isn't made so, and its structure may differ.", "known_errors": "At 30 sites of ten such defects in three compositions, r²SCAN's search was repeated with up to twice the starts and other random shakes. Of their 55 forms, 51 kept their energy within 0.05 eV. The other four differed by 0.3 to 0.5 eV (20 to 35% of r²SCAN's mean gap), two each way, so a search can miss a lower form. In cells four times as large, relaxed again in r²SCAN at the lower cutoff and with no new search, 55 formation energies moved by 0.13 eV, and 39 levels by 0.12 (root mean squares; both about 9% of that gap). Those of charged added O, of two holes and of two trapped electrons moved by up to 0.5. At the same structures, 16 r²SCAN levels differed in VASP by 0.04 eV, and 47 formation energies by 0.08 (root mean squares; 3 and 6% of that gap). From each method's conduction edge, 27 two-electron levels of added O, and of N, F or Cl in an O's place, lay on average 0.60 eV higher in r²SCAN than in the RPA with G₀W₀'s edge, and 0.42 higher in HSE06 (20 and 14% of G₀W₀'s gap). DD-PBE0's and HISS's differed from the RPA's by 2 and 4% of it (root mean squares).", "lab_check": "No energy or level of this defect in an amorphous film was compared with a measurement, so those and their trends with composition are unchecked. In crystals, the enthalpies of making Zn₃N₂, GaN and InN from their metals' oxides and N₂, with O₂ given off, were compared with measured ones, at 298 K and with r²SCAN's harmonic modes. HSE06's were 8% too low (0.39 eV for each N; a root mean square), which misses our bar of 0.2 eV, DD-PBE0's 8%, r²SCAN's 6% and HISS's 3%. HSE06's changes between metals were off by 22% of the measured changes, within our bar of 50%. In crystalline ZnO, the (0/−1) level's depth under the conduction edge was compared with a measured optical threshold. HSE06's was 45% too shallow (0.95 eV), which misses our bar of 0.3 eV, r²SCAN's 72%, DD-PBE0's 30% and HISS's 27%, though a threshold can overstate a level's depth. There HSE06 puts most of the neutral form's hole on N, as is observed. The level's change between oxides is unchecked. HSE06's gap of amorphous InGaZnO₄ is 21% under measured ones, and DD-PBE0's and HISS's are 8 to 9% over.", "cell": {"atoms": "In36 Zn36 O90", "side_Å": 12.78, "film's_density_g/cm³": 6.32}, "site": "cell 6, site 148 (In2Zn2), an O that was chosen at random, apart from its cell's others", "that_O_in_the_perfect_film": {"its_metals_(and_how_many_O_each_has)": "Zn at 1.95 Å (4 O), In at 2.07 Å (5 O), Zn at 2.08 Å (4 O), In at 2.14 Å (6 O)", "Bader_charge_e": -1.28, "electron's_potential_energy_over_the_mean_at_O_eV": -0.32, "atoms_within_3.5_Å_of_it_xyz": "O 0.00 0.00 0.00; Zn -1.63 0.68 -0.81; In 1.52 1.40 -0.12; Zn -0.04 -0.80 1.92; In 0.32 -1.78 -1.15; O -0.21 -2.54 0.95; O 1.54 1.19 2.11; O 2.48 -1.35 -1.06; O -3.02 -0.23 0.25; O -1.69 2.53 0.36; Zn -2.18 -2.10 0.56; O -1.86 -2.11 -1.41; O -1.47 0.34 2.78; O -1.59 1.34 -2.57; O 0.49 -1.03 -3.11; O 1.55 2.05 -2.15"}, "cell's_gap_eV": {"r²SCAN": 0.87, "HSE06": 1.94, "DD-PBE0": 2.61, "HISS": 2.83, "HSE06, relaxed": 2.01}, "calculated_static_permittivity_in_the_correction": 14.6, "charges": [{"charge": "+1", "starting_structures": "33, of which 1 shared their charge with a band, or had no bond to hold it", "it_is": "N bonded to an O", "bonds": ["O–N at 1.564 Å"], "its_anions": [{"atom": "O", "its_metals_(and_how_many_O_each_has)": "In at 2.14 Å (6 O), In at 2.60 Å (6 O)", "Bader_charge_e": -0.91}, {"atom": "N", "its_metals_(and_how_many_O_each_has)": "Zn at 2.02 Å (3 O), Zn at 2.08 Å (3 O), In at 2.14 Å (4 O)", "Bader_charge_e": -0.89}], "from_the_chosen_site_Å": 1.48, "film's_change": {"furthest_move": "O by 0.87 Å", "move_over_0.5_Å": "3 O, 2 Zn and 2 In", "bonds_broken": "3 In–O and 1 Zn–O", "bonds_made": "3 In–O and 3 Zn–O"}, "atoms_within_3.5_Å_xyz": "O -0.39 0.66 0.13; N 0.39 -0.66 -0.13; Zn -1.05 -1.16 -1.45; In 2.27 0.28 -0.53; In -2.11 0.07 1.25; Zn 0.60 -1.81 1.59; O -2.28 -1.63 0.02; Zn 0.73 0.55 2.79; O -0.80 -0.76 2.74; O -1.12 0.21 -2.75; O 2.40 0.14 1.76; In -1.83 1.94 -1.62; O 2.13 2.32 -0.04", "its_own_atoms'_wavenumbers_cm⁻¹": [668, 591, 498, 433, 244, 220], "highest_filled_Kohn–Sham_level,_where_it's_over_the_valence_edge_and_lies_at_the_defect,_from_the_conduction_edge_eV": {"HSE06": -1.71, "DD-PBE0": -2.38, "HISS": -2.57, "HSE06, relaxed": -1.53}, "formation_energy_eV": {"r²SCAN": 5.58, "HSE06": 5.89, "DD-PBE0": 6.2, "HISS": 6.85, "HSE06, relaxed": 5.88}, "of_which_the_images'_correction_in_r²SCAN_eV": 0.07, "to_add_for_a_free_energy_eV": {"against": "1 bar of N₂ and 0.2 bar of O₂"}}, {"charge": "0", "starting_structures": "8, of which 1 shared their charge with a band, or had no bond to hold it", "its_anions": [{"atom": "N", "its_metals_(and_how_many_O_each_has)": "Zn at 1.99 Å (3 O), Zn at 2.01 Å (3 O), In at 2.09 Å (4 O), In at 2.24 Å (5 O)", "Bader_charge_e": -1.19, "spin": 0.61}], "atoms_with_at_least_0.1_of_the_hole's_spin": [{"atom": "N", "its_metals_(and_how_many_O_each_has)": "Zn at 1.99 Å (3 O), Zn at 2.01 Å (3 O), In at 2.09 Å (4 O), In at 2.24 Å (5 O)", "Bader_charge_e": -1.19, "spin": 0.61, "is_the_defect's_own_atom": true}], "from_the_chosen_site_Å": 0.1, "film's_change": {"furthest_move": "Zn by 0.53 Å", "move_over_0.5_Å": "1 Zn", "bonds_broken": "1 In–O and 1 Zn–O", "bonds_made": "1 In–O and 1 Zn–O"}, "atoms_within_3.5_Å_xyz": "N 0.00 0.00 0.00; Zn -1.67 0.17 -1.07; Zn 0.01 -0.78 1.85; In 1.50 1.45 -0.22; In 0.40 -1.84 -1.21; O -0.15 -2.61 0.86; O 1.63 1.24 2.08; O -1.46 2.50 0.41; O -2.99 -0.34 0.25; O 2.53 -1.38 -1.14; Zn -2.13 -2.22 0.56; O -1.82 -2.07 -1.48; O -1.41 0.32 2.80; O 0.47 -0.96 -3.12; O -1.87 1.48 -2.39; In -2.83 1.32 1.52; O 1.62 2.10 -2.27", "formation_energy_eV": {"r²SCAN": 4.81, "HSE06": 4.93, "DD-PBE0": 4.94, "HISS": 5.1, "HSE06, relaxed": 4.92}}, {"charge": "−1", "starting_structures": "25", "it_is": "a nitride ion", "its_anions": [{"atom": "N", "its_metals_(and_how_many_O_each_has)": "Zn at 1.89 Å (3 O), Zn at 1.95 Å (4 O), In at 2.06 Å (4 O), In at 2.09 Å (5 O)", "Bader_charge_e": -1.5}], "from_the_chosen_site_Å": 0.07, "film's_change": {"furthest_move": "O by 0.64 Å", "move_over_0.5_Å": "1 O", "bonds_broken": "1 In–O and 1 Zn–O", "bonds_made": "1 In–O and 1 Zn–O"}, "atoms_within_3.5_Å_xyz": "N 0.00 0.00 0.00; Zn -1.58 0.68 -0.79; Zn -0.05 -0.59 1.85; In 1.46 1.44 -0.19; In 0.33 -1.67 -1.20; O -0.20 -2.61 1.19; O 1.54 1.32 2.15; Zn -2.11 -2.01 0.63; O 2.53 -1.32 -1.16; O -3.07 -0.20 0.27; O -1.87 -2.09 -1.36; O -1.65 2.62 0.46; O -1.53 0.45 2.85; O 0.45 -0.90 -3.17; O 1.58 2.14 -2.26", "its_own_atoms'_wavenumbers_cm⁻¹": [648, 614, 560], "highest_filled_Kohn–Sham_level,_where_it's_over_the_valence_edge_and_lies_at_the_defect,_from_the_conduction_edge_eV": {"r²SCAN": -0.62, "HSE06": -1.53, "DD-PBE0": -2.2, "HISS": -2.3, "HSE06, relaxed": -1.63}, "formation_energy_eV": {"r²SCAN": 4.27, "HSE06": 4.01, "DD-PBE0": 3.73, "HISS": 3.8, "HSE06, relaxed": 3.96}, "of_which_the_images'_correction_in_r²SCAN_eV": 0.1, "to_add_for_a_free_energy_eV": {"against": "1 bar of N₂ and 0.2 bar of O₂", "100 °C": -0.04}}], "between_the_charges'_forms_in_r²SCAN_Å": {"+1 and 0": 1.4, "+1 and −1": 1.5, "0 and −1": 0.1}, "levels_from_the_conduction_edge_eV": {"(+1/−1)": {"r²SCAN": -0.66, "HSE06": -0.94, "DD-PBE0": -1.24, "HISS": -1.52, "HSE06, relaxed": -0.96}, "(+1/0)": {"r²SCAN": -0.78, "HSE06": -0.96, "DD-PBE0": -1.26, "HISS": -1.74, "HSE06, relaxed": -0.96}, "(0/−1)": {"r²SCAN": -0.53, "HSE06": -0.92, "DD-PBE0": -1.22, "HISS": -1.3, "HSE06, relaxed": -0.96}}, "those_levels_over_the_valence_edge_eV": {"(+1/−1)": {"r²SCAN": 0.22, "HSE06": 1.0, "DD-PBE0": 1.38, "HISS": 1.31, "HSE06, relaxed": 1.05}, "(+1/0)": {"r²SCAN": 0.1, "HSE06": 0.99, "DD-PBE0": 1.36, "HISS": 1.09, "HSE06, relaxed": 1.05}, "(0/−1)": {"r²SCAN": 0.34, "HSE06": 1.02, "DD-PBE0": 1.4, "HISS": 1.53, "HSE06, relaxed": 1.05}}, "correlation_energy_U,_the_second_electron's_level_less_the_first's_eV": {"r²SCAN": 0.24, "HSE06": 0.04, "DD-PBE0": 0.04, "HISS": 0.44, "HSE06, relaxed": 0.0}, "stablest_of_these_charges_at_the_conduction_edge,_before_any_hop": {"r²SCAN": "−1", "HSE06": "−1", "DD-PBE0": "−1", "HISS": "−1", "HSE06, relaxed": "−1"}, "those_methods_agree_on_it": true, "formation_energy_of_this_site's_bare_vacancy,_before_any_settling_elsewhere,_by_charge_eV": {"+2": {"r²SCAN": 3.14, "HSE06": 3.38, "DD-PBE0": 3.99, "HISS": 4.58, "HSE06, relaxed": 3.43}, "0": {"r²SCAN": 3.49, "HSE06": 3.25, "DD-PBE0": 3.27, "HISS": 3.71, "HSE06, relaxed": 3.25}}, "energy_of_filling_it_from_½N₂,_with_electrons_at_the_conduction_edge_eV": {"from charge 0 to −1": {"r²SCAN": 0.78, "HSE06": 0.76, "DD-PBE0": 0.46, "HISS": 0.09, "HSE06, relaxed": 0.7}, "from charge +2 to −1": {"r²SCAN": 1.13, "HSE06": 0.63, "DD-PBE0": -0.26, "HISS": -0.78, "HSE06, relaxed": 0.52}}, "note_on_the_runs": "A run of rough relaxations has up to four, with the time of all and the steps of the longest.", "run_times": ["rough r²SCAN relaxations of a search, in our DFT code, 33 runs (162 atoms): 96 to 1,576 s each on 4 vCPUs (AMD EPYC, Intel Xeon).", "relaxations with a learned potential, and not DFT, 2 runs (162 atoms): 7 s each on one shared H100.", "r²SCAN relaxation and single point, in our DFT code, 6 runs (162 atoms): 168 to 323 s each on 8 vCPUs (AMD EPYC, Intel Xeon).", "single points in HSE06, DD-PBE0, HISS, with the search for lower states, in our DFT code, 3 runs (162 atoms): 39 to 108 s each on one H100.", "HSE06 relaxation and single point, in our DFT code, 3 runs (162 atoms): 23 to 46 s each on one H100.", "r²SCAN force constants by finite differences, in our DFT code, 3 runs (162 atoms): 177 to 420 s each on 8 vCPUs (AMD EPYC, Intel Xeon).", "the molecule N₂ in each method, with its modes, in our DFT code (2 atoms): 198 s on 8 vCPUs (Intel Xeon).", "the molecule O₂ in each method, in our DFT code (2 atoms): 44 s on one H200.", "rough r²SCAN relaxations of a search, in our DFT code (162 atoms): 49 s on 8 vCPUs (AMD EPYC).", "single points in HSE06, DD-PBE0, HISS, with the search for lower states, in our DFT code (162 atoms): 38 s on one H200.", "HSE06 relaxation and single point, in our DFT code (162 atoms): 18 s on one H200.", "single points in r²SCAN, HSE06, DD-PBE0, HISS, with the search for lower states, in our DFT code (162 atoms): 113 s on one H200.", "single points in HSE06, with the search for lower states, in our DFT code (162 atoms): 34 s on one H200."]}